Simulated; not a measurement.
{"formula": "Ba(AsF6)F", "space_group": "P-1", "property": "Seebeck coefficient against doping and temperature", "of": {"carriers": "electrons"}, "method": {"name": "Boltzmann equation at a constant relaxation time, on r²SCAN's bands with spin–orbit coupling", "program": "The DFT code and BoltzTraP2 26.3.1", "known_error": "In our only tests with gaps over 1 eV in r²SCAN, on three oxides and TiCoSb, whose gaps reach 2.2 eV, it fell short of all 14 measured coefficients, typically by a third."}, "notes": ["BoltzTraP2 interpolated the bands from 257 k-points that symmetry leaves distinct, and misses further points near the edges by about 1 meV.", "Each mass is that of one parabolic band with as many electrons and the same conductivity or Seebeck coefficient.", "The values without an axis are for grains of all orientations side by side. In so low a symmetry the axes are the conductivity's principal ones, which are found anew at each doping and temperature.", "While one sign of carrier conducts, the coefficient depends on how the relaxation time changes with energy, and not on its length. The second set of values has scattering in proportion to the density of states, which in doped crystals missed measurements by more, nearly always falling short, and sometimes had the wrong sign.", "The highest power factor is sought among the dopings of 10¹⁷ to 10²¹ per cm³ that give the coefficient the carriers' own sign, and leave the Fermi level within 0.5 eV of the gap.", "Doping only moves the Fermi level in the static crystal's bands, which is crude at 10²¹ per cm³. Phonon drag and polarons are left out, and whether the crystal can be so doped or so heated isn't calculated.", "The remaining notes are on the crystal's structure and ground state.", "The gap of a halide in r²SCAN is typically 25 to 35% too narrow, by our tests."], "structure": {"cell": {"a": 4.75, "b": 7.469, "c": 7.633, "alpha": 106.83, "beta": 102.17, "gamma": 90.23}, "sites": [["Ba", "2i", 0.1691, 0.3368, 0.2783], ["As", "2i", 0.3543, 0.1872, 0.7902], ["F", "2i", 0.0882, 0.0642, 0.846], ["F", "2i", 0.1305, 0.1816, 0.5783], ["F", "2i", 0.212, 0.3956, 0.9007], ["F", "2i", 0.2851, 0.5809, 0.5994], ["F", "2i", 0.3776, 0.6884, 0.2565], ["F", "2i", 0.4258, 0.7995, 0.9905], ["F", "2i", 0.4899, 0.977, 0.6895]], "relaxed_in": "r²SCAN", "starting_structure": "a guess, made by putting other elements into another crystal's structure, and relaxing or resizing it with learned potentials"}, "values": {"net_doping_per_cm3": [1e+18, 1e+19, 1e+20, 1e+21], "seebeck_coefficient_microvolt_per_K": {"300 K": [-492, -296, -123, -30], "600 K": [-584, -387, -198, -57], "900 K": [-637, -439, -246, -80]}, "seebeck_coefficient_with_scattering_by_density_of_states_microvolt_per_K": {"300 K": [-437, -244, -82, 0], "600 K": [-526, -329, -144, -7], "900 K": [-577, -379, -186, -22]}, "seebeck_coefficient_by_axis_microvolt_per_K": {"best conducting": {"300 K": [-492, -297, -124, -31], "600 K": [-585, -387, -199, -58], "900 K": [-637, -439, -246, -78]}, "second": {"300 K": [-492, -297, -124, -33], "600 K": [-586, -389, -201, -64], "900 K": [-642, -444, -251, -91]}, "third": {"300 K": [-490, -295, -121, -25], "600 K": [-580, -383, -194, -45], "900 K": [-630, -432, -238, -67]}}, "conductivity_over_relaxation_time_1e18_per_ohm_m_s": {"300 K": [0.027, 0.27, 2.6, 18], "600 K": [0.025, 0.25, 2.4, 17], "900 K": [0.022, 0.21, 2.1, 15]}, "conductivity_over_relaxation_time_by_axis_1e18_per_ohm_m_s": {"best conducting": {"300 K": [0.033, 0.33, 3.2, 22], "600 K": [0.03, 0.3, 2.9, 21], "900 K": [0.026, 0.26, 2.5, 18]}, "second": {"300 K": [0.027, 0.27, 2.5, 19], "600 K": [0.024, 0.24, 2.3, 17], "900 K": [0.022, 0.21, 2.1, 16]}, "third": {"300 K": [0.022, 0.22, 2.1, 13], "600 K": [0.02, 0.19, 1.9, 12], "900 K": [0.017, 0.17, 1.6, 10]}}, "fermi_level_above_the_conduction_band_bottom_eV": {"300 K": [-0.08, -0.02, 0.07, 0.3], "600 K": [-0.22, -0.1, 0.04, 0.28], "900 K": [-0.39, -0.21, -0.02, 0.26]}, "conductivity_mass_in_electron_masses": {"300 K": [1.0, 1.0, 1.1, 1.6], "600 K": [1.1, 1.1, 1.2, 1.7], "900 K": [1.3, 1.3, 1.4, 1.9]}, "seebeck_mass_in_electron_masses": {"300 K": [0.99, 0.99, 1.0, 1.0], "600 K": [1.0, 1.0, 1.0, 0.97], "900 K": [1.0, 1.0, 1.0, 0.93]}, "highest_power_factor_over_relaxation_time_1e10_W_per_m_K2_s": {"300 K": 4.0, "600 K": 9.9, "900 K": 15}, "doping_at_that_power_factor_per_cm3": {"300 K": 8e+19, "600 K": 2e+20, "900 K": 3e+20}, "seebeck_coefficient_at_that_power_factor_microvolt_per_K": {"300 K": -138, "600 K": -151, "900 K": -165}, "gap_of_these_bands_eV": 4.95}, "ground_state": {"method": "r²SCAN", "program": "dft", "energy_above_hull_meV_per_atom": 0, "magnetic_order": "none"}, "notes_on_the_results": {"notes": ["The bands have a gap of 4.95 eV, against a gap of 4.96 eV without spin–orbit coupling.", "Within 0.3 eV of their bottom, the conduction bands have minima at Γ (one valley)."]}, "run_times": {"this_property": ["r²SCAN+SOC single point with band energies, 2 runs (18 atoms, 45 k-points): 33 s (bands at 74 k-points) and 87 s (bands at 215 k-points) on 16 vCPUs (AMD EPYC).", "BoltzTraP2, band interpolation and Boltzmann transport (18 atoms, 8 bands, 257 irreducible k-points): 6 s on 4 vCPUs (AMD EPYC).", "BoltzTraP2, band interpolation and search for valleys (18 atoms, 8 bands, 257 irreducible k-points): 3 s on 4 vCPUs (AMD EPYC).", "Together these used 33 vCPU-minutes."]}}